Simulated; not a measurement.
{"formula": "Na2Se", "space_group": "Fm-3m", "property": "point defect", "of": {"defect": "F on Se's site"}, "method": {"name": "DD-RSH-CAM supercell at one k-point, with the atoms held where r²SCAN+rVV10 left them after a search in PBEsol, and corrected for its size", "program": "VASP 6.6.1, with our DFT code for the band gap and the permittivities, and pydefect 0.10.1 for the correction", "known_error": "Seventeen donors' levels were 0.19 eV from measured ones on average, but the six deeper than 0.1 eV were 0.4 off and the worst 1.7."}, "notes": ["Charges from +1 to −1 were calculated, in a supercell of 48 atoms whose images lie 11.7 Å apart. There, at one mean-value k-point, away from Γ, VASP relaxed twelve defect structures with PBEsol, and then, with r²SCAN+rVV10, the best at each charge that the defect held. A relaxation stops, often at its first step in the second functional, once it is predicted to gain under 4 meV more in the first or 8 meV in the second, and that gain is counted. One that runs out of steps may have up to 50 meV left. The size correction (after Kumagai and Oba) uses a static permittivity of 6.3.", "The remaining notes are on the crystal's structure and ground state.", "The gap in r²SCAN+rVV10 is typically 20 to 30% too narrow, by our tests."], "caution": "Some of these results are doubtful; see the notes after them.", "structure": {"cell": {"a": 6.751}, "sites": [["Na", "8c", 0.25, 0.25, 0.25], ["Se", "4a", 0, 0, 0]], "relaxed_in": "r²SCAN+rVV10", "starting_structure": "a measured one from the Crystallography Open Database"}, "values": {"host_band_gap_eV": 4.29, "stable_charges": [1, 0, -1], "transition_levels": [{"charges": "+1/0", "above_valence_band_eV": 3.44, "below_conduction_band_eV": 0.85}, {"charges": "0/-1", "above_valence_band_eV": 4.14, "below_conduction_band_eV": 0.16}]}, "ground_state": {"method": "r²SCAN+rVV10", "program": "our DFT code", "energy_above_hull_meV_per_atom": 0, "magnetic_order": "none"}, "notes_on_the_results": {"notes": ["VASP then ran DD-RSH-CAM on three of the defect's structures and on the perfect cell, with the atoms held. Those are the states that were stable in r²SCAN or might become so, and the hybrid hasn't tested any other charge. The valence-band top is the perfect cell's highest level, moved by r²SCAN's step from its k-point to the true top, and the gap of 4.3 eV is DD-RSH-CAM's by our DFT code. DD-RSH-CAM's share of exact exchange falls from 100% at short range to 28% at long range, which is the inverse of the crystal's electronic permittivity, and is half way between at 0.5 Å.", "As the Fermi level rises through the gap, the defect's charge goes from +1 to 0, then −1. (+1/0) lies 3.44 eV above the valence-band top and 0.85 eV below the conduction-band bottom. (0/−1) lies 4.14 eV above the valence-band top and 0.16 eV below the conduction-band bottom.", "Counting from the valence-band top, the study from r²SCAN+rVV10's energies, in HSE06's gap of 3.0 eV, has (+1/0) at 2.51 eV. That puts (+1/0) 0.53 eV below HSE06's conduction-band bottom.", "At a charge of +1, it has 4 Na at 2.31 Å, where Se had 8 Na at 2.92 Å (of which 4 Na are now 4.02 Å away), and lies 1.1 Å off the site. At a charge of 0, with one unpaired electron, it has 4 Na at 2.24 Å, where Se had 8 Na at 2.92 Å (of which 4 Na are now 4.10 Å away), and lies 1.5 Å off the site. At a charge of −1, it has 4 Na at 2.21 Å, where Se had 8 Na at 2.92 Å (of which 4 Na are now 4.49 to 4.52 Å away), and lies 2.1 Å off the site.", "At a charge of −1 the extra electrons spread widely from each of the search's usual starting structures that settled in PBEsol, whose conduction band lies too low. So three distorted starting structures were relaxed again at a k-point where that band lies 1.03 eV higher. The lowest structure that kept those electrons localised was relaxed in r²SCAN+rVV10 at the usual k-point, and kept them there too.", "At a charge of −1 it has moved so far that it is really an interstitial beside a vacancy. Only the nearest neighbours are listed, so longer bonds may be left out.", "The remaining notes are on the crystal's structure and ground state.", "Learned potentials relaxed some other structures of this formula and put them higher, and DFT didn't calculate them, so one may still be lower."]}, "run_times": {"this_property": ["Our DFT code, r²SCAN DFPT permittivity and Born charges with their ground state (3 atoms, 6×6×6 k-mesh, further k-points of its own for the field's response): 9 s on 4 vCPUs (AMD EPYC).", "Our DFT code, RPA@r²SCAN dielectric matrix at one q-point with its ground state (3 atoms, 2×2×2 k-mesh, 690 empty bands, 150 eV screening cutoff): 8 s on 4 vCPUs (Intel Xeon).", "Our DFT code, DD-RSH-CAM single point (3 atoms, 5×5×5 k-mesh): 13 s on 16 vCPUs (Intel Xeon).", "Our DFT code, DD-RSH-CAM's screened stand-in single point with band energies (3 atoms, 5×5×5 k-mesh, bands at 1 k-point): 9 s on 16 vCPUs (Intel Xeon).", "Our DFT code, r²SCAN single point, 2 runs (3 atoms): 4 s (5×5×5 k-mesh) and 5 s (8×8×8 k-mesh) on 4 vCPUs (AMD EPYC).", "Our DFT code, r²SCAN single point with band energies, 2 runs (3 atoms, 5×5×5 k-mesh): 5 s (bands at 9 k-points) and 6 s (bands at 47 k-points) on 4 vCPUs (AMD EPYC).", "Our DFT code, HSE06 single point with band energies (3 atoms, 5×5×5 k-mesh, bands at 1 k-point): 8 s on 16 vCPUs (AMD EPYC).", "Our DFT code, r²SCAN single point with band energies (3 atoms, 6×6×6 k-mesh, bands at 4 k-points): 6 s on 4 vCPUs (AMD EPYC).", "Our DFT code, r²SCAN DFPT Γ-point phonons, permittivity and Born charges with their ground state (3 atoms, 6×6×6 k-mesh, further k-points of its own for the field's response): 21 s on 4 vCPUs (AMD EPYC).", "pydefect, finite-size charge corrections, 13 runs: 1 to 3 s each on 4 vCPUs (AMD EPYC), summing to 26 s.", "Its runs, timed or not, include those on the perfect crystal, and the semilocal search for the defect's structures."]}}